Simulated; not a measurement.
{"formula": "IrBiP", "space_group": "P2_1/c", "property": "Seebeck coefficient against doping and temperature", "of": {"carriers": "electrons"}, "method": {"name": "Boltzmann equation at a constant relaxation time, on HSE06's bands with spin–orbit coupling, as our own script fitted them to its levels and r²SCAN's", "program": "The DFT code and BoltzTraP2 26.3.1", "known_error": "In our tests on 16 doped crystals with gaps under 1 eV in r²SCAN, it missed 66 measured coefficients by 20 μV/K in the median, and nine in ten by under 70."}, "notes": ["Each mass is that of one parabolic band with as many electrons and the same conductivity or Seebeck coefficient. Those are of the electrons alone, and count the undoped crystal's own among them.", "The values without an axis are for grains of all orientations side by side. In so low a symmetry the axes are the conductivity's principal ones, which are found anew at each doping and temperature.", "While one sign of carrier conducts, the coefficient depends on how the relaxation time changes with energy, and not on its length. The second set of values has scattering in proportion to the density of states, which in doped crystals missed measurements by more, nearly always falling short, and sometimes had the wrong sign.", "Doping only moves the Fermi level in the static crystal's bands, which is crude at 10²¹ per cm³. Phonon drag and polarons are left out, and whether the crystal can be so doped or so heated isn't calculated.", "The remaining notes are on the crystal's structure and ground state.", "Without spin–orbit coupling, the gap in r²SCAN of a compound of Pb, Bi or Po can be far wider than the real one, as it is in PbTe and Bi₂Te₃."], "caution": "Some of these results are doubtful; see the notes after them.", "structure": {"cell": {"a": 6.415, "b": 6.31, "c": 6.387, "beta": 112.63}, "sites": [["Ir", "4e", 0.1953, 0.0253, 0.2001], ["Bi", "4e", 0.3444, 0.6243, 0.1426], ["P", "4e", 0.1435, 0.14, 0.8321]], "relaxed_in": "r²SCAN", "starting_structure": "a calculated one from the Open Quantum Materials Database"}, "values": {"net_doping_per_cm3": [1e+18, 1e+19, 1e+20, 1e+21], "seebeck_coefficient_microvolt_per_K": {"300 K": [-478, -280, -95, -41], "600 K": [-147, -344, -172, -74], "900 K": [10, -156, -228, -104]}, "seebeck_coefficient_with_scattering_by_density_of_states_microvolt_per_K": {"300 K": [-464, -264, -67, 5], "600 K": [-274, -307, -116, 8], "900 K": [-120, -206, -152, -6]}, "seebeck_coefficient_by_axis_microvolt_per_K": {"best conducting": {"300 K": [-462, -263, -104, -38], "600 K": [-43, -360, -179, -70], "900 K": [124, -253, -233, -97]}, "second": {"300 K": [-492, -292, -80, -46], "600 K": [-278, -317, -151, -78], "900 K": [-133, -58, -207, -107]}, "third": {"300 K": [-494, -295, -109, -42], "600 K": [-106, -362, -195, -80], "900 K": [28, -142, -253, -117]}}, "conductivity_over_relaxation_time_1e18_per_ohm_m_s": {"300 K": [0.054, 0.55, 5.9, 48], "600 K": [0.14, 0.58, 5.7, 45], "900 K": [0.93, 1.1, 5.3, 40]}, "conductivity_over_relaxation_time_by_axis_1e18_per_ohm_m_s": {"best conducting": {"300 K": [0.074, 0.74, 8.3, 72], "600 K": [0.18, 0.8, 8.3, 67], "900 K": [1.2, 1.4, 7.8, 59]}, "second": {"300 K": [0.067, 0.69, 6.7, 43], "600 K": [0.16, 0.67, 6.0, 40], "900 K": [1.0, 1.3, 5.3, 36]}, "third": {"300 K": [0.02, 0.21, 2.6, 30], "600 K": [0.067, 0.26, 2.8, 28], "900 K": [0.52, 0.58, 2.8, 25]}}, "undoped_seebeck_coefficient_microvolt_per_K": {"300 K": 145, "600 K": 71, "900 K": 31}, "undoped_seebeck_coefficient_with_scattering_by_density_of_states_microvolt_per_K": {"300 K": -84, "600 K": -125, "900 K": -105}, "undoped_seebeck_coefficient_by_axis_microvolt_per_K": {"best conducting": {"300 K": 265, "600 K": 183, "900 K": 144}, "second": {"300 K": -39, "600 K": -94, "900 K": -114}, "third": {"300 K": 153, "600 K": 103, "900 K": 50}}, "undoped_conductivity_over_relaxation_time_1e18_per_ohm_m_s": {"300 K": 0.00065, "600 K": 0.13, "900 K": 0.93}, "undoped_conductivity_over_relaxation_time_by_axis_1e18_per_ohm_m_s": {"best conducting": {"300 K": 0.001, "600 K": 0.18, "900 K": 1.2}, "second": {"300 K": 0.00067, "600 K": 0.14, "900 K": 1.0}, "third": {"300 K": 0.00027, "600 K": 0.064, "900 K": 0.52}}, "undoped_carriers_of_each_sign_per_cm3": {"300 K": 5300000000000000.0, "600 K": 1e+18, "900 K": 8.5e+18}, "fermi_level_above_the_conduction_band_bottom_eV": {"300 K": [-0.09, -0.02, 0.08, 0.35], "600 K": [-0.19, -0.09, 0.06, 0.33], "900 K": [-0.2, -0.16, 0.01, 0.3]}, "conductivity_mass_in_electron_masses": {"300 K": [0.52, 0.52, 0.48, 0.58], "600 K": [0.5, 0.5, 0.49, 0.63], "900 K": [0.53, 0.53, 0.54, 0.7]}, "seebeck_mass_in_electron_masses": {"300 K": [0.89, 0.86, 0.73, 1.4], "600 K": [0.81, 0.81, 0.81, 1.3], "900 K": [0.89, 0.89, 0.92, 1.3]}, "highest_power_factor_over_relaxation_time_1e10_W_per_m_K2_s": {"300 K": 8.2, "600 K": 25, "900 K": 44}, "doping_at_that_power_factor_per_cm3": {"300 K": 9e+20, "600 K": 8e+20, "900 K": 8e+20}, "seebeck_coefficient_at_that_power_factor_microvolt_per_K": {"300 K": -42, "600 K": -80, "900 K": -114}, "with_a_coefficient_of_at_least_100_microvolt_per_K": {"highest_power_factor_over_relaxation_time_1e10_W_per_m_K2_s": {"300 K": 6.0, "600 K": 22}, "doping_at_that_power_factor_per_cm3": {"300 K": 4e+19, "600 K": 4e+20}, "seebeck_coefficient_at_that_power_factor_microvolt_per_K": {"300 K": -153, "600 K": -101}}, "gap_of_these_bands_eV": 0.44}, "ground_state": {"method": "r²SCAN", "program": "dft", "energy_above_hull_meV_per_atom": 9, "magnetic_order": "none"}, "notes_on_the_results": {"notes": ["The bands are r²SCAN's, corrected by a fit to HSE06's own levels at 39 k-points. Near the edges the fit misses a point that is left out of it by about 7 meV, on average.", "The bands have a gap of 0.44 eV, against a gap of 0.25 eV in r²SCAN with spin–orbit coupling. HSE06 was made self-consistent on a thin k-mesh, which can widen a narrow gap by about 0.05 eV.", "Within 0.3 eV of their bottom, the conduction bands have minima at the zone-boundary point k = (0.5, 0.5, −0.5) (one valley) and at a point near k = (0.58, 0.5, −0.33) (2 valleys, 0.22 eV higher). Here k is in the reciprocal axes of the conventional cell. Valleys with a barrier of under 15 meV between them count as one. Where two bands cross, the interpolation can make the crossing look like a valley.", "The sums count the calculated bands' states within 1.2 eV of the band edges, with BoltzTraP2's limit on the Fermi function's argument (fd._FD_XMAX) set to 60. For the second set, our script finds the mean squared velocity at each energy in bins of 0.005 meV, on up to eight randomly shifted k-meshes.", "BoltzTraP2 interpolated the bands from 587 k-points that symmetry leaves distinct, and misses further points near the edges by about 4 meV. As a check, the sums were repeated with those further points in the interpolation, with other random shifts. That changes the given tables of Seebeck coefficients and conductivities by 4% or less, with a coefficient's size taken as at least 86 μV/K and at most 500.", "The undoped crystal's own electrons and holes change the coefficient by 10 μV/K or more up to 10¹⁹ per cm³ at 600 K and up to 10¹⁹ at 900 K, and the second set's often at heavier doping and lower temperature too. Those values, of which some even have their sign reversed, hang on the gap, and on giving electrons and holes the same relaxation time.", "The undoped values hang on the gap, and the coefficient above all on the assumption that electrons and holes have the same relaxation time. At 300, 600 and 900 K the two sets disagree even in its sign, so the bands alone don't settle it. At 300 K they hold only for a perfect crystal, since a real one's defects can outnumber so few carriers.", "The highest power factor is sought among the dopings of 10¹⁷ to 10²¹ per cm³ that give the coefficient the carriers' own sign, and leave the Fermi level within 0.5 eV of the gap. At 300 and 600 K its coefficient is under 100 μV/K in size, so the carriers' own conduction of heat would leave a poor thermoelectric."]}, "run_times": {"this_property": ["r²SCAN+SOC single point with band energies, 12 runs (12 atoms, 72 k-points): from 9 s (bands at 16 k-points) to 38 s (bands at 39 k-points) on 16 vCPUs, summing to 4.8 min.", "Gaussian-process model of a hybrid's correction to the bands, 3 runs: 2 s each on 4 vCPUs (AMD EPYC), summing to 6 s.", "HSE06+SOC single point with band energies, 3 runs (12 atoms, 20 k-points, light settings): from 58 s (bands at 9 k-points) to 1.8 min (bands at 12 k-points) on 16 vCPUs (AMD EPYC), summing to 4.0 min.", "BoltzTraP2, band interpolation and Boltzmann transport, 2 runs (12 atoms, 8 bands): 48 s (587 irreducible k-points) and 53 s (623 irreducible k-points) on 4 vCPUs (AMD EPYC).", "BoltzTraP2, band interpolation and search for valleys (12 atoms, 8 bands, 587 irreducible k-points): 26 s on 4 vCPUs (AMD EPYC).", "Together these used 2.5 vCPU-hours."]}}